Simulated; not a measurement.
{"formula": "Ag4HgGe2S7", "space_group": "Cc", "property": "effective masses", "method": {"name": "r²SCAN without spin–orbit coupling or phonons, as the bare bands' conductivity masses, averaged over each edge's carriers at 300 K", "program": "The DFT code and BoltzTraP2 26.3.1"}, "notes": ["A carrier's mass is the harmonic mean over directions.", "The distance to the next band is the least at one k-point, among the states within 0.1 eV of the edge.", "Coordinates of k are in the reciprocal axes of the conventional cell.", "The remaining notes are on the crystal's structure and ground state.", "r²SCAN puts Cu's and Ag's filled d levels too high, so such a compound's gap is typically 0.6 to 1.1 eV too narrow, and can close."], "caution": "Some of these results are doubtful; see the notes after them.", "values": {"electron_mass_mₑ": 0.18, "electron_masses_by_direction_mₑ": {"along [101]": 0.15, "across that direction": 0.2}, "electron_density_of_states_mass_mₑ": 0.17, "effective_density_of_conduction_states_at_300_K_per_cm3": 1.8e+18, "conduction_bottom_at": "Γ", "distance_to_the_next_conduction_band_eV": 1.0, "hole_mass_mₑ": 1.5, "hole_masses_by_direction_mₑ": {"along b": 1.0, "at 5° from c": 1.2, "at 5° from the normal to the bc plane": 7.6}, "hole_density_of_states_mass_mₑ": 2.5, "effective_density_of_valence_states_at_300_K_per_cm3": 9.8e+19, "valence_top_at": "near k = (0, 0.54, 0)", "distance_to_the_next_valence_band_eV": 0.07}, "structure": {"cell": {"a": 17.621, "b": 6.818, "c": 10.585, "beta": 92.79}, "sites": [["Ag", "4a", 0, 0.1067, 0], ["Ag", "4a", 0.0644, 0.2815, 0.3645], ["Ag", "4a", 0.2144, 0.3136, 0.0716], ["Ag", "4a", 0.2775, 0.1711, 0.4555], ["Hg", "4a", 0.4293, 0.1648, 0.186], ["Ge", "4a", 0.1385, 0.179, 0.7119], ["Ge", "4a", 0.3487, 0.3291, 0.7844], ["S", "4a", 0.0495, 0.3299, 0.8215], ["S", "4a", 0.1074, 0.1254, 0.1683], ["S", "4a", 0.1638, 0.3384, 0.5404], ["S", "4a", 0.2439, 0.1703, 0.8556], ["S", "4a", 0.3147, 0.3594, 0.2522], ["S", "4a", 0.3902, 0.1855, 0.6122], ["S", "4a", 0.4342, 0.2882, 0.9418]], "relaxed_in": "r²SCAN", "starting_structure": "a calculated one from the Materials Project"}, "ground_state": {"method": "r²SCAN", "program": "dft", "energy_above_hull_meV_per_atom": 3, "magnetic_order": "none"}, "notes_on_the_results": {"notes": ["The gap of these bands, 0.92 eV, is well under HSE06's with spin–orbit coupling, 1.62, so a light band's mass is probably too light."], "on_the_method": {"known_error": "These bands' gap is far from HSE06's, which our tests don't cover, and a light band's mass can then be off by a factor of two or more."}}, "run_times": {"this_property": ["r²SCAN single point with band energies, 7 runs (28 atoms, 45 k-points): from 26 s (bands at 1 k-point) to 2.5 min (bands at 320 k-points) on 16 vCPUs (AMD EPYC), summing to 11 min.", "BoltzTraP2, band interpolation and Boltzmann transport (28 atoms, 7 bands, 547 irreducible k-points): 13 s on 4 vCPUs (AMD EPYC).", "Together these used 2.9 vCPU-hours."]}}